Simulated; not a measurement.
{"material": "amorphous W₄₈Zr₃₈Al₁₄", "family": "amorphous metals", "design": {"base": "W", "second": "Zr", "second_percent": 38, "third": "Al", "third_percent": 14, "fourth": null, "fourth_percent": 0}, "nominal_atomic_percent": {"Al": 14.0, "W": 48.0, "Zr": 38.0}, "method": "One cell of this glass, which learned potentials quenched from the melt and DFT then relaxed. One cell's values scatter about the glass's. So fast a quench leaves more disorder than a real glass has, and the composition may really crystallise or unmix. VASP then calculated the cells in r²SCAN at one k-point, without spin. A cell counts as relaxed if no force is over 0.15 eV/Å. For the moduli, our DFT code relaxed the atoms of this cell further, to a tolerance of 0.01 eV/Å, in r²SCAN at one k-point, at VASP's volume and with spin treated as in VASP. No atom moved by more than 0.07 Å. Our DFT code then relaxed the atoms again under each of six strains, at ±1%. A cell gives no moduli if an atom then moves by over 0.15 Å. One k-point is coarse for a metal, so a finer mesh could move the moduli either way. The moduli are Voigt's averages, an upper bound. Neighbours are counted within the mean of their solid-angle shells, and their means are over the atoms. The mean bond length averages each kind of bond's median. The formation energy is from the elements' crystals and molecules, whose runs had their own cutoff and k-meshes, with no correction.", "check_against_measurements": {"summary": "Against measurements on amorphous metals, this method's mean error, and its root-mean-square error in a change, were: density 3% high and 9% (31 cases); Young's modulus 9% low and 17% (58 cases, and 2 with no value). Over amorphous materials of all sorts, they were 1% high and 2% for 50 bond lengths, and 1% high and 13% for 53 coordination numbers. No formation energy or thermal conductivity was compared. Magnetisations were compared almost only for alloys rich in Fe, Co and Ni. The spins start parallel, so a dilute alloy can keep a moment here and really be no ferromagnet, as Co₄₅Y₅₅ did, with 0.12 T. Moduli for which DFT relaxed the atoms under strain, as here, weren't compared with measurements. In those that were, a learned potential proposed how the atoms shift, which relaxes them less fully, and so gives stiffer values. So this record's method is probably further below measured moduli, on average, than that comparison shows.", "properties": {"density": {"bar": "missed, with an error in a change of 9%, against a bar of 5.5% and 80% for predicting no change", "least_change_taken_as_resolved": "10%"}, "Young's modulus": {"bar": "unchecked", "least_change_taken_as_resolved": "22%"}}}, "known_limit": "The mean bond length averages each kind of bond's median length, by their numbers. So it isn't a true mean, and can't show a tail of long bonds.", "atoms_in_the_cell": {"Al": 14, "W": 48, "Zr": 38}, "density_g_per_cm3": 11.202, "youngs_modulus_gpa": 110.139, "mean_coordination": 12.44, "mean_bond_length_angstrom": 2.99, "formation_energy_ev_per_atom": 0.119, "bulk_modulus_gpa": 150.043, "shear_modulus_gpa": 39.973, "failures": [], "structure_from_the_learned_potential": {"cubic_cell_side_angstrom": 12.341, "positions_angstrom": {"Al": [[10.312, 5.261, 2.817], [1.146, 7.789, 2.133], [8.711, 1.844, 11.979], [8.577, 3.946, 1.386], [11.474, 7.86, 5.142], [4.17, 0.465, 12.204], [11.411, 0.501, 3.244], [2.562, 10.776, 0.175], [4.96, 5.656, 1.408], [10.205, 0.506, 7.492], [0.778, 6.355, 6.846], [1.341, 3.256, 0.059], [0.19, 8.492, 12.134], [9.718, 4.378, 11.359]], "W": [[2.962, 1.418, 5.306], [6.741, 10.848, 8.853], [2.883, 4.855, 8.215], [4.616, 9.946, 7.302], [4.858, 8.714, 4.954], [5.412, 8.61, 9.856], [1.594, 11.895, 4.06], [6.818, 10.967, 5.85], [3.347, 6.975, 3.22], [6.412, 1.267, 1.052], [6.256, 7.28, 12.015], [5.004, 0.555, 7.254], [7.381, 8.657, 3.959], [5.451, 8.187, 2.228], [7.051, 3.101, 6.568], [10.104, 9.755, 0.108], [4.152, 11.307, 4.963], [11.027, 2.953, 4.235], [3.213, 6.011, 5.689], [5.499, 10.178, 12.138], [10.84, 5.243, 5.686], [8.897, 6.65, 0.209], [12.255, 11.211, 11.585], [4.322, 3.444, 6.361], [7.844, 11.554, 0.196], [11.158, 9.394, 9.897], [8.704, 1.369, 2.342], [8.367, 5.256, 7.01], [3.883, 3.172, 1.012], [5.748, 3.295, 8.73], [3.338, 9.947, 2.669], [7.556, 6.244, 2.287], [2.836, 1.955, 7.982], [11.99, 11.595, 8.809], [8.928, 6.729, 4.861], [10.945, 2.731, 1.535], [7.603, 0.687, 7.589], [7.761, 8.988, 1.162], [2.339, 5.388, 1.261], [12.169, 1.894, 8.368], [9.222, 10.459, 7.8], [10.091, 2.939, 6.657], [0.077, 1.131, 5.809], [6.136, 3.391, 2.351], [10.478, 0.076, 0.708], [1.198, 3.694, 9.721], [9.223, 9.419, 5.498], [10.592, 7.063, 10.773]], "Zr": [[5.963, 5.895, 4.539], [1.73, 0.621, 10.354], [4.184, 11.496, 9.646], [0.179, 8.999, 7.608], [11.469, 2.06, 11.068], [1.208, 2.607, 3.03], [6.204, 11.08, 2.788], [1.073, 3.656, 6.199], [3.776, 2.764, 10.558], [10.311, 7.991, 2.519], [6.485, 1.008, 10.34], [2.039, 11.522, 7.172], [9.042, 0.55, 5.046], [0.109, 10.37, 2.109], [3.125, 7.767, 8.019], [11.161, 4.788, 8.755], [8.375, 3.792, 4.225], [3.362, 8.022, 0.182], [11.97, 5.519, 0.462], [9.301, 10.802, 2.862], [8.198, 8.997, 10.429], [9.996, 7.441, 7.797], [1.89, 9.697, 9.952], [1.934, 8.88, 5.006], [9.487, 11.998, 10.176], [1.088, 0.65, 1.075], [3.807, 0.718, 2.618], [3.599, 3.999, 3.676], [0.971, 6.731, 9.98], [6.002, 1.437, 4.6], [8.762, 2.834, 9.168], [7.763, 6.039, 9.75], [11.572, 10.844, 5.412], [4.196, 5.779, 10.662], [0.739, 5.631, 3.804], [6.586, 4.046, 11.779], [5.472, 5.85, 7.658], [7.097, 8.275, 7.154]]}}, "structure_relaxed_by_dft": {"cubic_cell_side_angstrom": 12.337, "positions_angstrom": {"Al": [[10.33, 5.298, 2.794], [1.154, 7.789, 2.197], [8.705, 1.867, 11.933], [8.602, 4.028, 1.33], [11.461, 7.908, 5.099], [4.122, 0.319, 12.287], [11.409, 0.516, 3.202], [2.457, 10.652, 0.218], [4.952, 5.645, 1.453], [10.182, 0.486, 7.444], [0.779, 6.369, 6.825], [1.448, 3.32, 12.319], [0.238, 8.517, 12.128], [9.753, 4.387, 11.339]], "W": [[2.923, 1.415, 5.394], [6.751, 10.865, 8.797], [2.953, 4.86, 8.193], [4.554, 9.949, 7.277], [4.869, 8.766, 4.917], [5.423, 8.511, 9.872], [1.591, 11.876, 4.01], [6.831, 10.975, 5.834], [3.379, 7.031, 3.314], [6.352, 1.265, 0.986], [6.214, 7.197, 11.975], [5.001, 0.508, 7.324], [7.355, 8.71, 3.894], [5.443, 8.199, 2.214], [7.134, 3.1, 6.569], [10.1, 9.756, 0.093], [4.154, 11.358, 5.021], [11.053, 2.97, 4.234], [3.265, 6.048, 5.776], [5.518, 10.084, 12.136], [10.828, 5.291, 5.677], [8.869, 6.684, 0.174], [12.243, 11.227, 11.581], [4.395, 3.441, 6.437], [7.823, 11.536, 0.167], [11.117, 9.409, 9.892], [8.65, 1.449, 2.287], [8.404, 5.311, 6.931], [3.943, 3.143, 1.073], [5.709, 3.173, 8.679], [3.345, 10.001, 2.723], [7.53, 6.257, 2.282], [2.882, 1.98, 8.037], [11.947, 11.613, 8.813], [8.908, 6.78, 4.815], [10.906, 2.74, 1.541], [7.591, 0.656, 7.566], [7.72, 8.983, 1.104], [2.314, 5.375, 1.451], [12.157, 1.889, 8.321], [9.241, 10.434, 7.775], [10.067, 2.925, 6.621], [0.027, 1.188, 5.733], [6.188, 3.392, 2.353], [10.465, 0.093, 0.678], [1.274, 3.634, 9.608], [9.192, 9.446, 5.421], [10.628, 7.084, 10.766]], "Zr": [[5.982, 5.9, 4.617], [1.753, 0.544, 10.308], [4.166, 11.312, 9.719], [0.112, 8.991, 7.572], [11.51, 2.075, 11.039], [1.225, 2.652, 3.009], [6.166, 11.132, 2.773], [1.105, 3.663, 6.205], [3.841, 2.622, 10.611], [10.281, 8.026, 2.494], [6.474, 0.926, 10.346], [2.006, 11.522, 7.218], [9.032, 0.597, 4.976], [0.047, 10.353, 2.109], [3.089, 7.787, 8.086], [11.135, 4.754, 8.707], [8.396, 3.815, 4.168], [3.325, 7.939, 0.191], [12.019, 5.592, 0.439], [9.26, 10.848, 2.783], [8.194, 8.988, 10.347], [9.99, 7.48, 7.791], [1.81, 9.676, 9.943], [1.939, 8.929, 5.062], [9.483, 12.012, 10.185], [1.115, 0.656, 1.069], [3.813, 0.77, 2.697], [3.618, 4.004, 3.788], [0.961, 6.678, 9.937], [6.019, 1.442, 4.621], [8.761, 2.812, 9.157], [7.861, 6.014, 9.772], [11.552, 10.877, 5.404], [4.095, 5.62, 10.778], [0.749, 5.612, 3.843], [6.538, 3.986, 11.784], [5.527, 5.915, 7.848], [7.086, 8.279, 7.111]]}}, "run_times": ["tight r²SCAN relaxation in our DFT code, 6 runs (100 atoms): 34 to 96 s each on 16 vCPUs (AMD EPYC, Intel Xeon).", "r²SCAN relaxations in our DFT code at a strain of each sign, 28 runs (100 atoms): 50 to 177 s each on 16 vCPUs (AMD EPYC, Intel Xeon)."]}